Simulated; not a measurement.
{"material": "amorphous SiO₂/largely crystalline HfO₂ with an oxide layer of 75% Sc and 25% Ti", "family": "dipole layers between amorphous silica and largely crystalline hafnia", "design": {"dopant": "Ti", "codopant": "Sc", "share": 75}, "added_cations_1e14_per_cm2": {"Sc": 5.44, "Ti": 1.81}, "method": "Learned potentials made this structure. NEP89 quenched the two films, and PET-MAD relaxed them, and then, with every mass set to 25 u, melted the middle of the stack at 5000 K, held it at 3200 K for 4.5 ps, cooled it to 1400 K in 9 ps and then to 100 K, and relaxed it. r²SCAN at 500 eV (PAW, Γ point, dipole correction) then relaxed it for up to 12 steps, towards 0.12 eV/Å. Atoms tagged 0 stayed where the potentials put them, and those tagged 2 moved as one body. The undoped stacks' and crystalline oxides' values were calculated beforehand in the DFT code, with the same PAW files. A threshold shift is the vacuum step of a blank, which is the same stack with a layer of HfO₂, less this stack's.", "check_against_measurements": "This method missed its check: for six elements, differences between mean shifts were 0.32 V off, where 0.25 was allowed and predicting no change gives 0.44. That supports a large change's direction, and not its size. The other quantities are unchecked. Measured with Sc alone, in other stacks: −0.05 V for a whole film of its oxide, with fixed charge taken out (Adachi et al., ECS Transactions 11(4), 157, 2007). Measured with Ti alone, in other stacks: about +0.25 V for 1 nm of its oxide (Maeng et al., Applied Physics Letters 96, 082905, 2010).", "limits": "There is no silicon channel, gate metal or fixed charge, and the layer was put at the interface by hand. The potentials have no explicit long-range electrostatics. PET-MAD's energies favour large dipoles more than r²SCAN's do, so it probably exaggerates differences between layers. The slab's free faces can set its gap. The melt's height is fixed by an assumed volume for each oxide, which the added thickness mostly repeats.", "note": "This is one small glass. Its step scatters from glass to glass by 0.6 to 1.2 V, depending on the layer, so only the mean of many is a prediction. A state's shares are as the DFT code divides it among the atoms, and another division would give other shares.", "zero_of_the_shifts": "The blank only adds HfO₂ to HfO₂, which should shift nothing, yet its vacuum step lies 0.26 ± 0.05 V from that of the stack with no layer, for an unknown cause. So the zero of these shifts is unsure by about that much, and those from the blank were mostly more negative than the measured ones. This layer's mean shift is negative from the blank and positive from the stack with no layer, so the calculation doesn't show which way it moves a threshold.", "threshold_shift_of_all_cells_V": {"mean": -0.134, "standard_error": 0.06, "cells": 128, "mean_from_the_stack_with_no_layer": 0.131}, "r2SCAN": {"vacuum_step_hafnia_less_silica_eV": -1.31, "slab_gap_eV": 3.639, "highest_filled_state_shares": {"O": 0.95, "Si": 0.0, "Hf": 0.04, "Sc": 0.0, "Ti": 0.0}, "lowest_empty_state_shares": {"O": 0.21, "Si": 0.01, "Hf": 0.03, "Sc": 0.0, "Ti": 0.76}, "threshold_shift_V": -0.551, "largest_force_left_eV_per_angstrom": 0.462, "dopants": {"Sc": {"effective_coordination_number": 4.63, "oxygen_bond_angstrom": 2.052, "share_of_its_oxygens_on_Si": 0.32, "share_of_its_oxygens_on_Hf": 0.59}, "Ti": {"effective_coordination_number": 4.21, "oxygen_bond_angstrom": 1.885, "share_of_its_oxygens_on_Si": 0.11, "share_of_its_oxygens_on_Hf": 0.67}}, "Si_O_Si_bridges": 41, "oxygens_on_one_Si": 14, "O_O_bonds": 0}, "structure_from_the_learned_potentials": {"cell_angstrom": [10.5, 10.5, 29.0], "elements": "O O O O Si O Si O O O O O Si O O Si Si Si O Si Si O O O Si O Si O O Si O O O Si O O O O O Si Si O O Si O O O O O Si Si O O O O O O Si Si O Si O O O Si Si O O Si O O Si O Hf Hf O O O O O O O O O O O O Hf O O Hf Hf O O O Hf Hf O O Hf O Hf Hf O Hf Hf Hf Hf O O Hf O Hf O O O O O O O O O O Hf O O O O Hf Hf Hf Hf O O O O Hf O Hf O O Hf O O O O O Sc O Sc Ti O O O O O Sc O Ti Sc O O Sc Sc O", "tags": "010011110010000101000110111100010010000011101100100010111111000110101101212112222211122112221222111211121121112222121111211121222112122222212111111111111111111111111", "positions_angstrom": [[7.958, 3.794, 7.767], [6.098, 8.499, 10.16], [5.118, 6.359, 5.467], [9.864, 5.05, 6.216], [2.933, 9.587, 9.743], [0.935, 2.829, 9.975], [3.896, 4.948, 10.509], [8.171, 2.306, 12.073], [9.252, 0.925, 7.919], [0.346, 1.408, 5.786], [10.383, 6.418, 17.692], [6.62, 9.999, 7.781], [1.799, 3.466, 8.73], [5.679, 4.941, 7.556], [5.818, 0.955, 5.608], [10.29, 6.662, 12.188], [1.825, 1.175, 6.463], [6.311, 6.949, 10.618], [1.164, 7.209, 6.674], [4.845, 2.131, 6.159], [5.746, 4.946, 5.923], [6.408, 3.497, 9.834], [9.09, 7.539, 12.832], [1.703, 10.051, 6.469], [0.978, 1.34, 10.692], [5.109, 5.993, 10.076], [5.408, 7.421, 13.516], [3.411, 2.008, 14.047], [5.318, 7.782, 7.797], [0.31, 5.913, 7.248], [3.46, 8.271, 6.122], [4.437, 4.063, 11.739], [8.858, 8.914, 8.948], [5.643, 9.071, 8.73], [3.04, 8.568, 11.022], [2.117, 8.838, 8.547], [7.311, 4.863, 5.458], [4.976, 3.59, 5.407], [1.847, 2.175, 7.751], [2.095, 8.552, 6.949], [9.156, 7.38, 9.495], [1.297, 7.278, 12.75], [7.692, 0.544, 10.116], [9.296, 1.217, 6.289], [10.145, 5.088, 12.444], [3.239, 3.992, 9.344], [4.357, 10.012, 9.048], [9.771, 6.56, 8.273], [7.792, 6.628, 10.017], [6.4, 3.652, 8.24], [5.002, 7.804, 6.197], [8.697, 2.614, 5.713], [10.29, 7.21, 10.647], [8.28, 0.032, 5.74], [10.251, 0.382, 10.225], [5.969, 1.098, 12.153], [2.69, 5.941, 10.998], [8.985, 0.038, 9.254], [7.538, 0.802, 11.724], [3.802, 7.117, 13.161], [6.719, 10.214, 6.144], [3.318, 1.574, 5.885], [5.481, 2.404, 7.669], [0.115, 9.597, 13.449], [9.085, 9.063, 13.375], [8.514, 4.124, 6.271], [2.303, 0.472, 10.313], [6.064, 8.851, 5.519], [10.492, 5.86, 16.106], [6.273, 6.856, 12.236], [1.253, 4.799, 7.98], [2.743, 7.25, 11.932], [6.249, 2.485, 21.77], [8.762, 9.586, 19.48], [7.714, 2.482, 23.162], [10.162, 9.47, 17.998], [9.554, 4.261, 19.727], [0.996, 5.985, 21.773], [0.997, 9.49, 21.769], [0.999, 2.488, 21.779], [8.972, 9.498, 21.572], [3.76, 7.739, 23.528], [4.781, 6.4, 17.584], [7.682, 9.386, 17.569], [2.599, 7.648, 19.564], [6.566, 4.231, 23.592], [3.724, 9.499, 21.573], [9.095, 10.121, 16.3], [10.006, 2.315, 14.59], [3.759, 4.237, 23.539], [5.136, 7.733, 22.063], [7.719, 5.982, 23.161], [7.418, 6.044, 17.736], [1.322, 7.738, 23.581], [8.975, 2.486, 21.58], [5.13, 0.735, 22.061], [6.124, 5.238, 16.247], [7.756, 7.788, 19.644], [5.105, 0.917, 15.638], [10.38, 0.738, 22.064], [2.232, 9.861, 18.411], [3.925, 6.067, 19.456], [3.865, 9.422, 19.434], [6.572, 7.733, 23.587], [1.147, 8.062, 18.273], [6.283, 0.843, 17.504], [7.719, 9.487, 23.158], [3.834, 2.523, 19.441], [10.101, 0.732, 19.944], [6.916, 3.721, 15.315], [2.469, 5.985, 23.158], [6.246, 9.484, 21.773], [2.467, 2.486, 23.167], [9.006, 4.237, 23.535], [4.196, 4.355, 15.996], [1.315, 0.735, 23.591], [0.855, 1.74, 12.274], [4.772, 4.278, 19.933], [9.82, 1.79, 17.492], [7.537, 2.887, 17.905], [9.006, 0.735, 23.537], [10.288, 7.687, 19.89], [2.548, 5.194, 18.295], [8.966, 6.145, 19.224], [6.563, 0.735, 23.587], [7.523, 0.725, 19.323], [3.757, 0.738, 23.535], [1.318, 4.239, 23.593], [10.384, 7.738, 22.06], [8.894, 2.338, 19.31], [1.396, 8.587, 14.728], [10.383, 4.235, 22.067], [10.468, 7.195, 15.213], [8.973, 5.988, 21.576], [9.011, 7.739, 23.529], [3.726, 5.983, 21.575], [2.468, 9.49, 23.157], [3.724, 2.49, 21.581], [5.131, 4.232, 22.067], [8.438, 9.06, 14.844], [6.248, 5.981, 21.776], [8.609, 2.926, 16.067], [5.096, 7.746, 19.903], [2.006, 2.274, 19.04], [7.704, 1.022, 16.029], [9.329, 4.784, 15.972], [5.532, 8.991, 13.709], [4.654, 0.231, 13.803], [5.19, 9.594, 17.947], [9.905, 3.115, 12.783], [2.949, 5.684, 16.639], [4.758, 2.22, 17.691], [4.655, 0.749, 19.968], [1.43, 5.113, 15.823], [5.841, 6.566, 14.84], [2.747, 9.933, 14.074], [6.386, 7.85, 18.182], [2.272, 7.563, 16.524], [3.878, 2.36, 15.788], [1.154, 0.987, 17.854], [2.221, 1.796, 16.257], [0.675, 10.161, 15.832], [1.479, 1.115, 14.339], [6.098, 3.118, 11.664], [8.209, 10.054, 12.449]]}, "structure_after_r2SCAN": {"cell_angstrom": [10.5, 10.5, 29.0], "elements": "O O O O Si O Si O O O O O Si O O Si Si Si O Si Si O O O Si O Si O O Si O O O Si O O O O O Si Si O O Si O O O O O Si Si O O O O O O Si Si O Si O O O Si Si O O Si O O Si O Hf Hf O O O O O O O O O O O O Hf O O Hf Hf O O O Hf Hf O O Hf O Hf Hf O Hf Hf Hf Hf O O Hf O Hf O O O O O O O O O O Hf O O O O Hf Hf Hf Hf O O O O Hf O Hf O O Hf O O O O O Sc O Sc Ti O O O O O Sc O Ti Sc O O Sc Sc O", "tags": "010011110010000101000110111100010010000011101100100010111111000110101101212112222211122112221222111211121121112222121111211121222112122222212111111111111111111111111", "positions_angstrom": [[7.958, 3.794, 7.767], [6.118, 8.519, 10.153], [5.118, 6.359, 5.467], [9.864, 5.05, 6.216], [2.936, 9.589, 9.729], [0.875, 2.826, 9.929], [3.887, 4.986, 10.504], [8.188, 2.271, 11.989], [9.252, 0.925, 7.919], [0.346, 1.408, 5.786], [10.361, 6.679, 17.56], [6.62, 9.999, 7.781], [1.799, 3.466, 8.73], [5.679, 4.941, 7.556], [5.818, 0.955, 5.608], [10.325, 6.745, 12.101], [1.825, 1.175, 6.463], [6.311, 6.964, 10.6], [1.164, 7.209, 6.674], [4.845, 2.131, 6.159], [5.746, 4.946, 5.923], [6.402, 3.552, 9.842], [9.066, 7.465, 12.814], [1.703, 10.051, 6.469], [0.97, 1.319, 10.621], [5.095, 6.027, 10.054], [5.406, 7.5, 13.48], [3.526, 2.284, 13.796], [5.318, 7.782, 7.797], [0.31, 5.913, 7.248], [3.46, 8.271, 6.122], [4.436, 4.131, 11.742], [8.858, 8.914, 8.948], [5.643, 9.071, 8.73], [3.068, 8.591, 11.016], [2.117, 8.838, 8.547], [7.311, 4.863, 5.458], [4.976, 3.59, 5.407], [1.847, 2.175, 7.751], [2.095, 8.552, 6.949], [9.151, 7.397, 9.477], [1.289, 7.396, 12.726], [7.651, 0.648, 9.948], [9.296, 1.217, 6.289], [10.244, 5.163, 12.215], [3.221, 3.996, 9.368], [4.357, 10.012, 9.048], [9.771, 6.56, 8.273], [7.803, 6.632, 10.018], [6.4, 3.652, 8.24], [5.002, 7.804, 6.197], [8.697, 2.614, 5.713], [10.315, 7.361, 10.601], [8.28, 0.032, 5.74], [10.233, 0.367, 10.206], [5.95, 1.149, 12.006], [2.671, 5.974, 10.991], [8.971, 0.033, 9.226], [7.508, 0.82, 11.556], [3.795, 7.126, 13.163], [6.719, 10.214, 6.144], [3.318, 1.574, 5.885], [5.481, 2.404, 7.669], [-0.114, 9.66, 13.317], [8.903, 9.039, 13.168], [8.514, 4.124, 6.271], [2.305, 0.485, 10.254], [6.064, 8.851, 5.519], [10.359, 6.344, 15.93], [6.267, 6.9, 12.215], [1.253, 4.799, 7.98], [2.754, 7.278, 11.928], [6.151, 2.928, 21.45], [8.688, 10.056, 19.148], [7.616, 2.926, 22.843], [10.068, 9.876, 17.67], [9.576, 4.722, 19.549], [0.898, 6.428, 21.454], [0.899, 9.933, 21.45], [0.901, 2.932, 21.46], [8.874, 9.942, 21.253], [3.662, 8.182, 23.209], [4.773, 6.679, 17.335], [7.585, 9.694, 17.218], [2.505, 8.052, 19.234], [6.468, 4.674, 23.272], [3.626, 9.943, 21.254], [9.056, 10.158, 15.857], [10.161, 2.747, 14.335], [3.661, 4.68, 23.22], [5.038, 8.177, 21.744], [7.621, 6.425, 22.842], [7.414, 6.446, 17.564], [1.224, 8.181, 23.262], [8.877, 2.929, 21.261], [5.032, 1.179, 21.742], [6.23, 5.328, 16.195], [7.676, 8.269, 19.374], [5.215, 1.149, 15.312], [10.282, 1.181, 21.745], [2.124, 10.261, 18.118], [3.816, 6.464, 19.134], [3.766, 9.82, 19.122], [6.474, 8.176, 23.268], [1.056, 8.458, 17.959], [6.28, 0.988, 17.083], [7.621, 9.93, 22.839], [3.948, 2.897, 19.109], [10.034, 1.194, 19.602], [6.913, 3.918, 14.99], [2.371, 6.428, 22.839], [6.148, 9.928, 21.454], [2.369, 2.93, 22.848], [8.908, 4.68, 23.216], [4.182, 4.636, 15.759], [1.217, 1.178, 23.272], [0.88, 1.777, 12.175], [4.739, 4.708, 19.607], [9.973, 2.617, 17.295], [7.633, 3.71, 17.543], [8.908, 1.178, 23.218], [10.209, 8.168, 19.591], [2.469, 5.611, 17.909], [8.897, 6.585, 19.031], [6.465, 1.179, 23.268], [7.512, 1.223, 18.842], [3.659, 1.181, 23.216], [1.22, 4.682, 23.274], [10.286, 8.181, 21.741], [8.863, 2.891, 18.965], [1.372, 8.936, 14.521], [10.285, 4.678, 21.748], [10.273, 7.897, 15.407], [8.875, 6.431, 21.257], [8.913, 8.182, 23.21], [3.628, 6.426, 21.256], [2.37, 9.933, 22.838], [3.626, 2.933, 21.262], [5.033, 4.675, 21.748], [8.04, 9.19, 14.514], [6.15, 6.424, 21.457], [8.721, 3.337, 15.759], [4.989, 8.14, 19.591], [2.134, 2.642, 18.729], [7.975, 1.331, 15.842], [9.217, 5.304, 15.563], [5.411, 9.088, 13.568], [4.633, 0.371, 13.557], [5.082, 9.91, 17.617], [9.951, 3.22, 12.467], [2.931, 6.055, 16.275], [4.945, 2.557, 17.374], [4.649, 1.107, 19.653], [1.314, 5.708, 15.47], [5.9, 6.724, 14.812], [2.672, 10.257, 13.791], [6.312, 8.169, 17.895], [2.302, 7.985, 16.239], [3.995, 2.687, 15.504], [1.105, 1.455, 17.604], [2.34, 2.177, 16.026], [0.652, 10.608, 15.537], [1.558, 1.52, 14.195], [6.099, 3.196, 11.687], [8.102, 9.928, 12.078]]}, "run_times": ["melt and quench of 2 cells with the learned potential PET-MAD, 64 runs (165 atoms): 2,443 to 5,454 s each on 4 vCPUs (AMD EPYC, Intel Xeon).", "r²SCAN relaxation, 128 runs (165 atoms): 82 to 1,142 s each on 16 vCPUs (AMD EPYC, Intel Xeon).", "HSE06 single point, 4 runs (165 atoms): 401 to 666 s each on 16 vCPUs (AMD EPYC)."]}